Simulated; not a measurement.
{"formula": "C11H8N2", "space_group": "Fdd2", "property": "Bader charges", "method": {"name": "r²SCAN+rVV10, with Bader's analysis of the density", "program": "our DFT code", "known_error": "In our tests on over 100 crystals, our DFT code's and VASP's mean charges of an element differed by 0.01 e in the median, and by about 0.3 e at most, in perchlorates, where our DFT code's match a calculation with all the electrons."}, "notes": ["Sites are numbered by element in the order of the structure's list, and are given only where an element's atoms differ by 0.05 e or more.", "A Bader charge is not an oxidation state: in a salt it's usually smaller, and in an alloy it also counts how the atoms share the space.", "Our own script averages the atoms' charges, and gives any maximum of the density on a bond between two like atoms of a non-metal or metalloid to those atoms.", "The remaining notes are on the crystal's structure and ground state.", "In a crystal of molecules, the gap in r²SCAN+rVV10 was typically 35 to 45% narrower than by G₀W₀ in our tests."], "structure": {"cell": {"a": 10.891, "b": 12.403, "c": 12.129}, "sites": [["C", "8a", 0, 0, 0], ["C", "8a", 0, 0, 0.117], ["C", "8a", 0, 0, 0.3465], ["C", "16b", 0.0567, 0.4716, 0.1361], ["C", "16b", 0.09, 0.4556, 0.0283], ["C", "16b", 0.1107, 0.4898, 0.675], ["C", "16b", 0.1106, 0.4903, 0.7888], ["H", "16b", 0.0536, 0.2324, 0.3804], ["H", "16b", 0.0531, 0.2338, 0.5828], ["H", "16b", 0.084, 0.1619, 0.7433], ["H", "16b", 0.1067, 0.4448, 0.2077], ["N", "8a", 0, 0, 0.4621], ["N", "8a", 0, 0, 0.9045]], "relaxed_in": "r²SCAN+rVV10", "starting_structure": "a measured one from the Crystallography Open Database"}, "values": {"mean_charges_e": {"C": 0.18, "H": 0.09, "N": -1.33}, "charges_of_unlike_sites_e": {"C1": 0.91, "C2": 0.09, "C3": 0.38, "C4": -0.04, "C5": 0.31, "C6": 0.0, "C7": 0.0, "N1": -1.37, "N2": -1.29}, "mean_basin_volumes_Å3": {"C": 10.7, "H": 6.3, "N": 17.2}}, "ground_state": {"method": "r²SCAN+rVV10", "program": "our DFT code", "energy_above_hull_meV_per_atom": 242, "magnetic_order": "none"}, "notes_on_the_results": {"notes": ["The remaining notes are on the crystal's structure and ground state.", "Its volume ends 5% smaller than in the measured structure from which it began. The calculation leaves out thermal and zero-point expansion."]}, "run_times": {"this_property": ["Our DFT code, r²SCAN+rVV10 single point with Bader charges (42 atoms, 5×5×5 k-mesh): 33 s on 16 vCPUs (Intel Xeon)."]}}